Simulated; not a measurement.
{"material": "amorphous Si₂N₂O", "nominal_atomic_percent": {"N": 40.0, "O": 20.0, "Si": 40.0}, "how_its_cells_were_made": "The learned potential PET-MAD-S 1.6 cooled 6 melts of about 100 atoms (starting temperature 3600 to 4200 K) at 79 to 93 K/ps, with its pressure corrected to DFT's, to 45% of their starting temperature, and then to 300 K in a few ps. VASP, in r²SCAN+rVV10 without spin, then relaxed each glass's atoms and volume at 0 K. Springs kept the hot anions from pairing. So fast a quench leaves more disorder than a real glass has, and the composition may really crystallise or unmix.", "cell": "Number 5 of 6. One cell's values scatter about the glass's.", "atoms_in_the_cell": {"N": 40, "O": 20, "Si": 40}, "structure": {"method": "A learned potential's quench, last relaxed in r²SCAN+rVV10 by our DFT code.", "cubic_cell_side_angstrom": 10.356, "positions_angstrom": {"N": [[9.34, 1.86, 6.29], [7.29, 0.21, 4.57], [2.34, 6.86, 9.61], [4.63, 10.25, 5.9], [7.01, 7.24, 1.04], [1.03, 2.53, 7.96], [8.15, 5.76, 4.71], [1.85, 1.18, 5.75], [4.83, 0.7, 0.2], [1.98, 8.94, 6.03], [4.73, 5.68, 4.43], [3.49, 10.35, 3.74], [5.53, 3.3, 9.52], [0.11, 10.11, 7.57], [5.66, 8.74, 3.31], [5.1, 6.1, 9.2], [1.3, 6.43, 1.41], [9.15, 5.29, 2.12], [8.26, 6.29, 7.13], [5.73, 1.44, 2.57], [8.15, 2.9, 3.75], [2.2, 0.05, 10.16], [9.37, 8.48, 5.47], [5.71, 9.8, 8.27], [6.68, 8.23, 5.94], [5.42, 2.48, 4.72], [8.18, 8.52, 8.39], [2.88, 2.39, 3.3], [2.36, 3.74, 5.85], [8.59, 3.25, 8.72], [9.82, 9.65, 10.23], [3.79, 1.75, 8.02], [6.4, 1.85, 7.16], [3.96, 7.05, 6.9], [7.35, 10.01, 1.21], [9.51, 6.57, 9.93], [8.67, 8.74, 2.8], [4.38, 8.29, 9.95], [5.28, 4.52, 6.94], [4.41, 6.58, 1.63]], "O": [[1.27, 3.9, 1.86], [7.59, 3.68, 6.24], [7.43, 4.88, 0.08], [1.65, 6.38, 6.01], [3.13, 8.74, 1.68], [0.9, 5.37, 3.95], [0.66, 4.53, 9.63], [3.18, 7.74, 4.13], [8.22, 0.76, 8.49], [7.32, 2.16, 0.59], [3.06, 2.7, 0.37], [6.51, 4.89, 2.66], [4.07, 4.21, 2.12], [0.42, 2.88, 4.2], [10.14, 4.58, 6.26], [3.19, 4.26, 8.44], [0.08, 0.34, 1.88], [9.81, 0.53, 4.17], [0.21, 7.53, 7.72], [0.13, 1.98, 10.33]], "Si": [[9.12, 7.1, 8.36], [10.33, 3.12, 9.19], [6.75, 8.83, 7.58], [7.04, 8.6, 2.17], [4.35, 1.56, 3.57], [7.99, 4.71, 3.31], [4.93, 5.37, 2.82], [9.1, 9.82, 1.42], [3.64, 9.77, 0.16], [8.1, 2.05, 7.49], [0.54, 5.26, 2.39], [2.93, 10.24, 5.4], [9.18, 9.88, 8.72], [2.61, 3.02, 7.51], [5.11, 0.7, 7.39], [4.82, 4.54, 8.62], [7.25, 3.37, 9.88], [9.44, 2.07, 4.59], [0.5, 1.28, 6.92], [2.77, 3.3, 1.85], [8.32, 6.05, 0.75], [8.82, 9.64, 4.28], [8.13, 7.25, 5.65], [0.36, 8.74, 6.62], [5.43, 7.01, 0.3], [6.31, 0.96, 1.04], [4.76, 5.8, 6.01], [6.79, 1.79, 3.87], [2.75, 7.49, 5.7], [0.71, 0.46, 0.32], [8.58, 4.95, 6.18], [3.92, 8.81, 3.16], [5.96, 9.49, 4.93], [3.8, 7.16, 8.7], [0.84, 6.09, 10.08], [1.93, 2.53, 4.69], [5.99, 3.16, 6.18], [2.85, 7.12, 0.97], [1.17, 4.95, 5.5], [4.23, 2.09, 9.74]]}}, "density": {"method": "The volume that VASP's r²SCAN+rVV10 gave after the learned potential's quench.", "known_error": "It was 4% from the measured density (root mean square) in 45 oxide glasses and dense films.", "g_per_cm3": 3.0}, "thermal_conductivity": {"method": "Calculated by the harmonic theory of Allen and Feldman, in r²SCAN+rVV10 without spin, by our plane-wave PAW DFT code. That relaxed the cell's atoms again at its volume, to 0.003 eV/Å, and found its force constants by perturbation theory, at 500 eV and Γ. They were interpolated to 4×4×4 wavevectors, with the long-ranged forces of the Born charges. A mode's diffusivity sums its couplings to the others by the heat flux, and we gave that sum's delta function a Gaussian's standard deviation of 1.8 meV, which is four spacings of the lower half of the modes. The modes have Bose–Einstein statistics, and the structure is frozen at every temperature. Anharmonicity, the long free paths of sound waves, any electrons' heat and a film's interfaces are left out.", "known_error": "It usually reads low, and it failed its check on films. For about 55 bulk oxide glasses at room temperature, it gave a median 0.8 of the measured value, and 0.65 to 1.1 for eight in ten. About a quarter of those were measured as diffusivities, which we multiplied by our own heat capacities. For 19 oxide and nitride films the median was 0.8 too, but that range was 0.5 to 1.6, and it predicted the changes between one laboratory's films no better than assuming none. In–Zn and In–Ga–Zn oxides read 0.45 to 0.75, and no oxide of Hf or Zr could be checked. Other temperatures are nearly unchecked, and the cold values can be much lower still, as Si₃N₄'s was at 100 K.", "cautions": ["Some of these results are doubtful; see the notes after them."], "at_300_k_w_per_m_k": 1.35, "along_x_y_and_z_at_300_k_w_per_m_k": [1.39, 1.34, 1.3], "by_temperature_w_per_m_k": {"100 K": 0.498, "150 K": 0.802, "200 K": 1.04, "250 K": 1.21, "300 K": 1.35, "400 K": 1.52, "500 K": 1.63, "600 K": 1.7}, "notes_on_the_results": {"cautions": ["In this cell, halving or doubling the Gaussian changes the value at 100 K by 13%."]}}, "dielectric_response": {"method": "Perturbation theory in r²SCAN+rVV10 by our DFT code, on a shifted 2×2×2 mesh, with the ions' part from the harmonic modes at Γ. One soft mode can dominate that part in a cell.", "known_error": "These weren't themselves checked against measurements. In 356 oxide cells both constants were a median 2% above those of a method in VASP, whose static constant erred by about 25% against measured oxides. That one was 1.6 to 1.8 times too high for five of nine films with much La or Zr, and only 0.4 to 0.6 of the four highest measured constants, those of Nb₂O₅, SrTa₂O₆, LaLuO₃ and a bismuth borate.", "electronic_dielectric_constant": 3.65, "static_dielectric_constant": 7.66, "mean_born_charges_e": {"N": -2.3, "O": -1.98, "Si": 3.29}}, "run_times": ["r²SCAN+rVV10 relaxation, perturbation theory with a field and Allen–Feldman sums in our DFT code (100 atoms): 313 s on 16 vCPUs (AMD EPYC)."]}